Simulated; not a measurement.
{"formula": "Sr3LaNb3O12", "space_group": "R3", "property": "lattice thermal conductivity", "of": {"temperature_K": 600}, "method": {"name": "the phonons' Boltzmann equation with three-phonon, four-phonon and isotope scattering, and wave-like tunnelling between branches, on forces from r²SCAN", "program": "The DFT code, phono3py 4.13 and FourPhonon 1.3, with our own scripts for the force constants", "known_error": "In our tests near 300 K, some in PBEsol, crystals that were too anharmonic for this method or had imaginary modes came out at 0.3 to 4 times the measured value."}, "notes": ["The crystal is taken as perfectly ordered, and any mixing of its elements on one kind of site, as in a solid solution, would usually lower the conductivity, and greatly if their masses differ widely.", "An element's sites are numbered in the order in which the structure lists them.", "Wavevectors q are in the reciprocal axes of the conventional cell.", "The remaining notes are on the crystal's structure and ground state.", "In a wide-gap oxide of Ti, V, Nb, Ta, Mo or W, the gap in r²SCAN is typically 0 to 15% below the measured edge of absorption, by our tests."], "caution": "Some of these results are doubtful; see the notes after them.", "structure": {"cell": {"a": 5.673, "c": 27.304}, "sites": [["Sr", "3a", 0, 0, 0], ["Sr", "3a", 0, 0, 0.145], ["Sr", "3a", 0, 0, 0.4266], ["La", "3a", 0, 0, 0.5721], ["Nb", "3a", 0, 0, 0.287], ["Nb", "3a", 0, 0, 0.7101], ["Nb", "3a", 0, 0, 0.8619], ["O", "9b", 0.0002, 0.4361, 0.5783], ["O", "9b", 0.0019, 0.4358, 0.4064], ["O", "9b", 0.0042, 0.5666, 0.1663], ["O", "9b", 0.1161, 0.7796, 0.3236]], "relaxed_in": "r²SCAN", "starting_structure": "a calculated one from the Materials Project"}, "values": {"conductivity_W_per_m_K": null}, "ground_state": {"method": "r²SCAN", "program": "dft", "energy_above_hull_meV_per_atom": 5, "magnetic_order": "none"}, "notes_on_the_results": {"notes": ["The conductivity isn't settled, since at 600 K the calculated widths of its phonons are on average 8.8% of their frequencies, and we trust this perturbation theory only up to 8%. The fitted force constants give no imaginary phonon.", "The solution itself came to 1.57 W/(m K), as a mean over directions. That and the figures below may be far off, and count as no values. In our tests, crystals that were too anharmonic mostly came out at 0.4 to 0.9 times their measured conductivities, but CuI at 4 times. The force constants were fitted to the forces in 92 randomly displaced supercells, with Born charges found by perturbation theory with r²SCAN.", "By direction, the solution came to 1.73 W/(m K) in the plane of a and b, and 1.27 along c.", "The heat capacity is 2.90 MJ/(m³ K). In displacements as large as classical thermal motion's, the cubic forces are 21% of the harmonic ones. The strongest bonds set that figure, which says little of a loosely held atom. Over all the modes, most of which carry little heat, the phonons' widths are on average 8.8% of their frequencies. Four-phonon collisions make 21% of the scattering of those that carry the heat.", "Half of the heat is carried by phonons below 61 cm⁻¹, and nine tenths below 207, in a spectrum that reaches 840. Half is carried by free paths of over 12 nm, in modes that hold 0.31% of the heat capacity. Half is carried by phonons that are faster than 3.2 km/s, and half by those that live longer than 2.7 ps. These medians follow whichever modes still carry the heat, so more scattering can raise them.", "By frequency, in steps of 50 cm⁻¹ from zero, the shares of the heat are 41, 39, 6, 3, 2, 1, 2 and 1%, with 5% above 400. By branch, counted from the lowest at each wavevector, the first 6 carry 19, 25, 31, 2, 1 and 1%, and the other 51 together 20%.", "These are the 8 modes with the largest shares of the heat on this mesh of 441 wavevectors, each with its number of equivalent wavevectors, its frequency, speed and lifetime, and their joint share: branch 3 at q = (1/7, 0, 0), ×6, 62 cm⁻¹, 5.8 km/s, 3.8 ps, 8.7%; branch 3 at q = (0, 0, 1/3), ×2, 22 cm⁻¹, 5.2 km/s, 31 ps, 6.7%; branch 3 at q = (0, 1/7, 1/3), ×6, 62 cm⁻¹, 5.3 km/s, 2.8 ps, 4.6%; branch 3 at q = (1/7, 0, 1/3), ×6, 68 cm⁻¹, 5.6 km/s, 2.3 ps, 4.2%; branch 2 at q = (1/7, 0, 0), ×6, 34 cm⁻¹, 3.7 km/s, 4.1 ps, 3.9%; branch 1 at q = (1/7, 0, 0), ×6, 31 cm⁻¹, 3.5 km/s, 4.7 ps, 3.8%; branch 2 at q = (0, 1/7, 1/3), ×6, 39 cm⁻¹, 3.5 km/s, 5.2 ps, 3.7%; branch 1 at q = (0, 1/7, 1/3), ×6, 36 cm⁻¹, 3.4 km/s, 4.8 ps, 3.2%. The modes nearest Γ also stand for the longer waves that the mesh misses, so their shares, and those of the lowest frequencies, depend on the mesh. The four-phonon rates are sampled at random, so the lifetime and share of a mode that is scattered mostly that way can be far off.", "It would be 13% higher without four-phonon scattering, the same with one isotope of each element, and the same by relaxation times, which treat every collision as resisting the flow. Tunnelling between modes gives 55% of it, or 0.87 W/(m K), which is left out of the shares of the heat above. Our own correction for the longest sound waves, which phono3py's mesh samples poorly, gives 6% of the conductivity. In grains of 100 nm, whose walls scatter every phonon, it is 1.48 W/(m K), or 94% as much. That includes 0.87 W/(m K) of tunnelling, which was calculated again with the walls' scattering added to the modes' widths. Of the heat in those grains, tunnelling aside, half is carried below 62 cm⁻¹ and nine tenths below 256, and the lowest three branches carry 72%. With tunnelling, the conductivity within such a grain is 1.64 W/(m K) along a, 1.64 along b and 1.15 along c. Tunnelling isn't calculated again for the mean values without four-phonon scattering and with one isotope of each element, but is held at 0.87 W/(m K).", "By the fitted force constants, the lowest optical mode at Γ is 83 cm⁻¹, moving the atoms mostly perpendicular to c, with 53% of its kinetic energy on O (39% on O1 and 11% on O4), 27% on Sr (16% on Sr3 and 11% on Sr2) and 11% on Nb; and the lowest mode of the waves that double the cell, at q = (1/2, 0, 1/2), is 35 cm⁻¹, with 50% of its kinetic energy on Sr (24% on Sr2 and 23% on Sr3) and 39% on O (12% on O2 and 12% on O4). Under 40 cm⁻¹ the fit can be off by tens of cm⁻¹, and can hide a weak instability. A mode can be low because its atoms are heavy, so these shares needn't show which atom is held most loosely.", "At 600 K its phonons are strongly damped. Heat then also shifts their frequencies, which is left out, and can change the value by a third or more.", "A separate calculation of its harmonic spectrum, by frozen waves, found no imaginary mode at its own wavevectors."]}, "run_times": {"this_property": ["Drawing of randomly displaced supercells: 2 s on 4 vCPUs (AMD EPYC).", "r²SCAN single point, 90 runs: from 8 s (57 atoms, 2×2×2 k-mesh) to 28 s (95 atoms, 2×2×2 k-mesh) on 16 vCPUs, summing to 22 min.", "r²SCAN single point, 6 runs: from 22 s (57 atoms, 6 k-points) to 34 s (76 atoms, 3 k-points) on 4 vCPUs (AMD EPYC), summing to 2.9 min.", "r²SCAN DFPT permittivity and Born charges with their ground state (19 atoms, 32 k-points, further k-points of its own for the field's response): 15 s on 16 vCPUs (AMD EPYC).", "phono3py and FourPhonon, phonon Boltzmann transport with three-phonon scattering and randomly sampled four-phonon processes, after a fit of force constants to given forces (19 atoms, 441 three-phonon q-points): 8.1 min on 16 vCPUs (AMD EPYC).", "Together these used 8.4 vCPU-hours."]}}